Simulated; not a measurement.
{"formula": "TlBiCuCl6", "space_group": "C2", "property": "relaxed structure and formation energy", "method": {"name": "r²SCAN+U+rVV10 (U = 3 eV on Cu)", "program": "dft", "known_error": "On oxides, oxysalts and halides of mono- and divalent Cu in our tests, each left out of the fit of its elements' energies, it missed measured formation enthalpies by 0.02 eV per atom on average. Its competing phases and elements may have used any of our builds. Put on one zero, their energies agreed within 0.13 meV per atom in nine of ten, but about one magnetic run in fifty ended in another state."}, "notes": ["A learned potential took the relaxation's first steps, and DFT finished it. No distortion of lower symmetry was looked for, except any that an order of spins or orbitals brings, so the crystal may be unstable against one.", "The values with spin–orbit coupling rest on a further run, with no atom moved and the spins started along c. All the others leave it out. In our tests on four compounds of Pb, formation energies lay 0.12 eV per atom below measured enthalpies on average without the coupling, and 0.03 below with it.", "The hull is built from a list of measured and predicted phases of these elements, in the same method. Most of those were relaxed by a learned potential and then loosely by DFT, which in a few left the potential's cell as it was.", "The energies of the metals with a U, and of O₂, F₂ and Cl₂, each have a shift that is fitted to measured formation enthalpies.", "A label such as Cl1 counts that element's sites, in the structure's order.", "Our list of phases has no other structure of this formula, so none was compared.", "Its gap is called direct or indirect in the zone of the magnetic cell, which is twice as large as the crystal's primitive cell and folds its bands.", "In our tests on five chlorides and bromides, the gap in r²SCAN with a U was up to 1.5 eV too narrow.", "r²SCAN+U+rVV10 can choose the wrong magnetic order, or give one to a crystal that really has none.", "Where Cu is beyond divalent, the gap and the moments can be false: r²SCAN with a U gave both to LaCuO₃, whose films are paramagnetic metals (Wang et al., arXiv:2504.07369, 2025)."], "caution": "Some of these results are doubtful; see the notes after them.", "structure": {"cell": {"a": 6.94, "b": 11.356, "c": 6.706, "beta": 94.35}, "sites": [["Tl", "2a", 0, 0, 0], ["Bi", "2b", 0, 0.6653, 0.5], ["Cu", "2b", 0, 0.3231, 0.5], ["Cl", "4c", 0.1263, 0.4645, 0.7176], ["Cl", "4c", 0.1665, 0.1804, 0.6922], ["Cl", "4c", 0.1888, 0.8069, 0.7541]], "relaxed_in": "r²SCAN+U+rVV10 (U = 3 eV on Cu)", "before_relaxation": {"source": "a calculated one from the Alexandria database", "space_group": "C2", "cell": {"a": 7.191, "b": 11.465, "c": 7.046, "beta": 95.85}, "sites": [["Tl", "2a", 0, 0, 0], ["Bi", "2b", 0, 0.6723, 0.5], ["Cu", "2b", 0, 0.3282, 0.5], ["Cl", "4c", 0.1231, 0.4693, 0.7095], ["Cl", "4c", 0.1726, 0.1864, 0.676], ["Cl", "4c", 0.1772, 0.8122, 0.7527]]}}, "values": {"formation_energy_eV_per_atom": -0.988, "energy_above_hull_meV_per_atom": 54, "band_gap_eV": 1.12, "gap_is_direct": true, "least_direct_gap_eV": 1.12, "density_g_per_cm3": 4.35, "volume_Å3_per_atom": 29.28, "magnetic_order": "antiferromagnetic", "kind_of_order_is_decided_in_this_method": true, "net_moment_μB_per_formula_unit": 0.0, "formation_energy_with_spin_orbit_eV_per_atom": -0.919, "band_gap_with_spin_orbit_eV": 1.08, "dimensions_of_bonding": 3, "is_polar": true, "nearest_neighbours_Å": {"Cu–Cl": 2.3, "Bi–Cl": 2.62, "Tl–Cl": 3.09}, "neighbours": {"Tl": "6 Cl (2 at 3.09, 2 at 3.12 and 2 at 3.19 Å) [TlCl₆ octahedron, angles 82 to 100°]", "Bi": "6 Cl (2 at 2.62, 2 at 2.74 and 2 at 2.81 Å) [BiCl₆ octahedron, angles 72 to 104°]", "Cu": "6 Cl (2 at 2.30, 2 at 2.32 and 2 at 2.86 Å) [CuCl₆ octahedron, uneven bonds, angles 85 to 99°]", "Cl1": "1 Cu at 2.30 Å, 1 Bi at 2.81 Å and 1 Tl at 3.12 Å", "Cl2": "1 Cu at 2.32 Å, 1 Bi at 2.74 Å (Cu–Cl–Bi 101°) and 1 Tl at 3.19 Å", "Cl3": "1 Bi at 2.62 Å, 1 Cu at 2.86 Å and 1 Tl at 3.09 Å"}, "shortest_distances_of_other_pairs_Å": {"Bi–Cu": 3.89}, "lowest_mixture_of_other_formulas": [{"formula": "Tl2BiCl5", "space_group": "Pnma", "share_of_atoms": 0.444, "formation_energy_eV_per_atom": -1.206, "structure_is_from": "Alexandria"}, {"formula": "CuCl2", "space_group": "C2/m", "share_of_atoms": 0.333, "formation_energy_eV_per_atom": -0.754, "structure_is_from": "the Materials Project"}, {"formula": "BiCl3", "space_group": "Cmc2_1", "share_of_atoms": 0.222, "formation_energy_eV_per_atom": -1.146, "structure_is_from": "our own calculations"}], "energy_above_that_mixture_meV_per_atom": 54}, "notes_on_the_results": {"notes": ["Through its 6 Cl, Tl shares corners with 6 Bi and 6 Cu. Through its 6 Cl, Bi shares edges with 3 Cu, and corners with 6 Tl. Through its 6 Cl, Cu shares edges with 3 Bi, and corners with 6 Tl.", "The formation energy is relative to hcp Tl, rhombohedral Bi, Cu's fitted energy and Cl₂'s fitted energy.", "Occupations of the d shells' natural orbitals, out of 1 for each spin, with U = 3 eV on Cu: Cu, majority 1.00 × 3, 0.99 × 2 and minority 1.00 × 3, 0.99, 0.45.", "The electrons with a U may settle in several states, and this is the lowest that a search found in this cell.", "Spin–orbit coupling changes the gap by at most a third, and on average narrows the direct gaps by under a third of the least one, so the bands are taken not to be inverted by it."]}, "run_times": {"relaxation_and_ground_state": ["The learned potential PET-MAD, first guess at the structure, which DFT may not use (9 atoms): 11 s on 4 vCPUs (AMD EPYC).", "r²SCAN+U+rVV10 single point, 11 runs: from 9 s (9 atoms, 3×3×3 k-mesh, light settings) to 25 s (9 atoms, 36 k-points, spin-polarised) on 4 vCPUs (Intel Xeon), summing to 3.4 min.", "r²SCAN+U+rVV10 single point, 4 runs (18 atoms, spin-polarised, light settings): from 10 s (18 k-points) to 12 s (12 k-points) on 16 vCPUs (Intel Xeon), summing to 45 s.", "r²SCAN+U+rVV10 search for the lowest filling of the orbitals, 2 runs (spin-polarised, light settings): 25 s (9 atoms, 12 k-points) and 45 s (18 atoms, 9 k-points) on 4 vCPUs (Intel Xeon).", "r²SCAN+U+rVV10 relaxation, 4 runs (spin-polarised): from 20 s (9 atoms, 36 k-points, 9 steps) to 49 s (18 atoms, 90 k-points, 2 steps) on 16 vCPUs, summing to 1.9 min.", "r²SCAN+U+rVV10 single point with band energies, 3 runs (18 atoms, spin-polarised): from 15 s (18 k-points, bands at 15 k-points) to 88 s (90 k-points, bands at 104 k-points) on 16 vCPUs, summing to 2.6 min.", "r²SCAN+U+rVV10+SOC single point with band energies, 2 runs (18 atoms, 18 k-points): 46 s (with a search for the band edges over many further k-points) and 86 s (bands at 15 k-points) on 16 vCPUs (Intel Xeon).", "Together these used 2.3 vCPU-hours."]}}